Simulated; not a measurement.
{"material": "amorphous Si₆₇N₃₃ at 2.327 g/cm³", "family": "covalent amorphous films", "design": {"base": "Si", "second": "N", "second_percent": 33, "third": null, "third_percent": 0, "fourth": null, "fourth_percent": 0, "packing": 88}, "nominal_atomic_percent": {"N": 33.0, "Si": 67.0}, "method": "One cell of this glass, which learned potentials quenched from the melt and DFT then relaxed. One cell's values scatter about the glass's. Springs hindered gas molecules from forming while it was hot, and where there is Si they also hinder any O from bonding to C or H. The density is an input. So fast a quench leaves far more dangling bonds than a real film has, and the composition may really crystallise or unmix. VASP then calculated the cells in r²SCAN+rVV10 at one k-point, without spin. A cell counts as relaxed if no force is over 0.15 eV/Å. A learned potential proposes how the ions follow a strain or a field, and directions in which it slides are pinned. That can leave one cell's modulus a fifth too high. The moduli are Voigt's averages, an upper bound. Neighbours are counted within 0.4 Å of the sum of their covalent radii but not across four-membered rings, and their means are over the atoms other than hydrogen. The mean bond length averages each kind of bond's median, and leaves out bonds to hydrogen. The formation energy is from the elements' crystals and molecules, whose runs had their own cutoff and k-meshes, with no correction. The electrons' responses are plain r²SCAN's. The spectrum is of independent electrons on a finer mesh, with the empty bands raised by HSE06's shift. The index is at 633 nm, from ε∞ in a finite field, with that spectrum's dispersion. A defect's absorption can pull a cell's index below √ε∞.", "check_against_measurements": {"summary": "Against measurements on deposited films, at their measured densities, this method's mean error, and its root-mean-square error in a change, were: Young's modulus 15% high and 31% (9 cases, and 4 with no value); index 31% high and 76% (10 cases, and 7 with no value); dielectric constant κ 4% low and 23% (13 cases, and 1 with no value). Over amorphous materials of all sorts, they were 1% high and 2% for 50 bond lengths, and 1% high and 13% for 53 coordination numbers. The index did no better than predicting no change. No formation energy or thermal conductivity was compared.", "properties": {"Young's modulus": {"bar": "missed, with an error in a change of 31%, against a bar of 22% and 143% for predicting no change", "least_change_taken_as_resolved": "37%"}, "dielectric constant κ": {"bar": "missed, with an error in a change of 23%, against a bar of 15% and 40% for predicting no change", "least_change_taken_as_resolved": "27%"}, "mean bond length": {"bar": "missed, with an error in a change of 2.7% among films, against a bar of 2% and 22% for predicting no change", "least_change_taken_as_resolved": "4%"}, "mean coordination number": {"bar": "missed, with an error in a change of 13% (15% among films), against a bar of 10% and 69% for predicting no change", "least_change_taken_as_resolved": "17%"}}, "failed": {"refractive index": "an error in a change of 76%, against a bar of 3.5% and 18% for predicting no change"}}, "atoms_in_the_cell": {"N": 32, "Si": 65}, "density_g_per_cm3": 2.327, "youngs_modulus_gpa": 135.81, "mean_coordination": 3.629, "mean_bond_length_angstrom": 2.053, "formation_energy_ev_per_atom": -0.382, "pressure_gpa": -4.722, "bulk_modulus_gpa": 77.241, "shear_modulus_gpa": 56.262, "hse06_gap_between_levels_at_gamma_ev": 0.167, "failures": ["It gave no response to a field. Its gap in r²SCAN is under 0.25 eV, which is too narrow for a finite field."], "structure_from_the_learned_potential": {"cubic_cell_side_angstrom": 11.751, "positions_angstrom": {"N": [[1.286, 9.817, 6.006], [2.562, 1.534, 0.527], [0.722, 6.642, 10.215], [3.962, 10.21, 5.067], [4.273, 4.18, 4.94], [1.487, 4.228, 0.295], [8.676, 4.726, 11.738], [6.236, 3.189, 6.749], [4.298, 3.69, 11.701], [2.176, 5.322, 3.075], [5.036, 2.038, 2.163], [2.273, 0.716, 5.474], [4.93, 1.411, 4.943], [6.137, 4.677, 2.028], [6.652, 2.797, 11.624], [2.446, 2.916, 2.832], [2.859, 5.532, 8.704], [0.354, 4.946, 7.802], [3.398, 0.174, 2.964], [1.226, 0.159, 10.133], [0.787, 1.669, 7.537], [1.158, 7.768, 7.786], [6.758, 6.882, 0.24], [1.539, 3.596, 5.42], [11.205, 2.401, 9.709], [3.489, 7.537, 3.936], [2.304, 2.827, 9.716], [4.995, 3.909, 9.068], [3.436, 2.741, 7.17], [2.281, 10.473, 0.7], [1.657, 7.836, 1.87], [4.176, 6.73, 1.336]], "Si": [[3.981, 7.701, 11.613], [2.913, 7.058, 5.545], [9.041, 10.753, 1.919], [2.948, 9.315, 6.221], [4.753, 2.811, 5.974], [0.975, 1.695, 9.28], [4.251, 9.094, 3.666], [8.377, 2.973, 0.091], [10.831, 4.171, 2.64], [8.923, 3.807, 8.436], [5.896, 4.615, 7.745], [2.682, 3.088, 11.415], [1.503, 0.182, 0.117], [1.236, 6.223, 8.599], [1.952, 8.76, 0.389], [3.333, 1.645, 2.11], [7.374, 5.615, 10.955], [3.815, 6.929, 9.345], [6.023, 7.678, 8.915], [0.876, 11.357, 5.301], [0.221, 8.32, 10.671], [3.711, 0.188, 4.672], [5.511, 3.286, 1.131], [4.725, 5.626, 5.947], [2.723, 4.035, 4.146], [10.732, 7.804, 4.605], [2.674, 10.459, 2.421], [10.722, 10.481, 8.015], [1.375, 4.102, 2.039], [6.298, 8.393, 11.159], [5.688, 3.931, 10.612], [7.952, 3.038, 6.424], [6.76, 6.778, 5.384], [8.833, 8.67, 3.136], [8.202, 0.67, 3.486], [11.081, 0.32, 1.532], [10.001, 7.642, 1.39], [9.205, 2.476, 2.29], [0.144, 8.357, 2.629], [7.243, 3.894, 3.192], [7.731, 5.909, 8.605], [11.156, 4.101, 9.095], [6.059, 1.833, 3.581], [6.516, 8.0, 3.391], [11.202, 0.669, 6.778], [0.693, 4.99, 6.054], [2.875, 6.787, 2.522], [10.119, 5.391, 0.764], [9.626, 8.216, 10.915], [7.567, 8.071, 7.242], [10.543, 5.451, 4.637], [8.864, 11.373, 9.535], [5.878, 6.389, 1.691], [8.865, 0.852, 5.878], [9.484, 1.97, 9.935], [2.517, 8.814, 8.45], [1.979, 2.175, 6.396], [3.328, 3.755, 8.625], [8.267, 4.946, 5.012], [8.209, 10.037, 11.439], [8.363, 10.553, 7.342], [0.113, 8.712, 6.692], [0.894, 10.292, 9.425], [0.388, 10.693, 3.114], [0.233, 5.163, 11.074]]}}, "structure_relaxed_by_dft": {"cubic_cell_side_angstrom": 11.751, "positions_angstrom": {"N": [[1.295, 9.82, 5.987], [2.588, 1.52, 0.506], [0.688, 6.651, 10.204], [3.944, 10.186, 5.05], [4.277, 4.169, 4.93], [1.465, 4.204, 0.288], [8.686, 4.753, 0.004], [6.249, 3.21, 6.764], [4.295, 3.715, 11.686], [2.149, 5.289, 3.068], [5.043, 2.063, 2.159], [2.286, 0.701, 5.451], [4.934, 1.41, 4.939], [6.125, 4.688, 2.063], [6.657, 2.859, 11.617], [2.451, 2.889, 2.815], [2.854, 5.541, 8.713], [0.386, 4.957, 7.782], [3.463, 0.157, 2.947], [1.273, 0.143, 10.106], [0.792, 1.643, 7.519], [1.164, 7.803, 7.787], [6.711, 6.884, 0.252], [1.543, 3.567, 5.402], [11.217, 2.391, 9.675], [3.432, 7.522, 3.952], [2.306, 2.829, 9.704], [4.995, 3.954, 9.066], [3.445, 2.73, 7.167], [2.353, 10.44, 0.665], [1.627, 7.805, 1.865], [4.153, 6.707, 1.366]], "Si": [[3.964, 7.662, 11.644], [2.847, 7.011, 5.559], [9.089, 10.777, 1.882], [2.948, 9.294, 6.208], [4.769, 2.811, 5.976], [0.993, 1.676, 9.265], [4.239, 9.054, 3.661], [8.386, 3.002, 0.116], [10.824, 4.133, 2.664], [8.936, 3.849, 8.474], [5.872, 4.661, 7.724], [2.684, 3.084, 11.405], [1.525, 0.15, 0.104], [1.236, 6.25, 8.596], [1.95, 8.726, 0.389], [3.354, 1.629, 2.092], [7.4, 5.654, 10.973], [3.803, 6.891, 9.389], [5.958, 7.715, 8.962], [0.889, 11.35, 5.258], [0.192, 8.336, 10.691], [3.724, 0.172, 4.66], [5.5, 3.317, 1.129], [4.678, 5.621, 5.94], [2.73, 4.011, 4.136], [10.712, 7.788, 4.595], [2.73, 10.447, 2.392], [10.744, 10.491, 8.02], [1.354, 4.06, 2.041], [6.25, 8.428, 11.214], [5.691, 3.97, 10.607], [7.963, 3.073, 6.437], [6.735, 6.767, 5.396], [8.821, 8.664, 3.114], [8.204, 0.68, 3.439], [11.193, 0.305, 1.488], [9.97, 7.612, 1.398], [9.08, 2.582, 2.342], [0.131, 8.354, 2.633], [7.234, 3.903, 3.232], [7.709, 5.979, 8.622], [11.189, 4.103, 9.065], [6.047, 1.825, 3.582], [6.503, 7.987, 3.398], [11.207, 0.649, 6.767], [0.721, 4.991, 6.022], [2.84, 6.765, 2.533], [10.138, 5.385, 0.799], [9.601, 8.203, 10.941], [7.474, 8.106, 7.257], [10.55, 5.44, 4.64], [8.941, 11.369, 9.581], [5.856, 6.384, 1.724], [8.876, 0.86, 5.827], [9.511, 1.99, 9.984], [2.525, 8.855, 8.45], [1.99, 2.157, 6.377], [3.329, 3.759, 8.613], [8.273, 4.967, 5.031], [8.189, 10.041, 11.454], [8.395, 10.571, 7.394], [0.119, 8.727, 6.667], [0.878, 10.282, 9.437], [0.471, 10.662, 3.082], [0.236, 5.16, 11.077]]}}, "run_times": ["melt and quenches on learned NEPs in LAMMPS, and an anneal on PET-MAD-S 1.6, 6 runs (97 to 103 atoms): 5,443 to 5,944 s each on 4 vCPUs (AMD EPYC).", "r²SCAN+rVV10 relaxation in VASP, 6 runs (97 to 103 atoms): 236 to 1,333 s each on 16 vCPUs (AMD EPYC).", "r²SCAN response to a field in VASP, with no result, 2 runs: 71 to 148 s each on 16 vCPUs (AMD EPYC).", "r²SCAN+rVV10 elastic constants in VASP, 6 runs (97 to 103 atoms): 792 to 1,561 s each on 16 vCPUs (AMD EPYC, Intel Xeon).", "HSE06 levels in VASP, 4 runs (97 to 103 atoms): 103 to 167 s each on 16 vCPUs (AMD EPYC, Intel Xeon).", "r²SCAN optical spectrum in VASP, 4 runs (97 to 103 atoms): 357 to 921 s each on 16 vCPUs (AMD EPYC, Intel Xeon).", "r²SCAN response to a field in VASP, 2 runs (103 atoms): 1,175 to 6,737 s each on 16 vCPUs (AMD EPYC).", "r²SCAN+rVV10 force constants in VASP (103 atoms): 985 s on 16 vCPUs (AMD EPYC).", "a step, with no result: 8,145 s on 16 vCPUs (AMD EPYC)."]}